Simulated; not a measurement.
{"title": "Selective deposition: a molecule's loss from a full layer of EtOH [ethanol] on bare Ru(0001), by heat", "notation": "A star marks what is bound to the surface. Where an atom or a bond is called the face's, it may be the layer's.", "scope": "Only a few sorts of loss were searched, and “the by-product” is whatever leaves the layer. The molecule's going back as it came isn't among them. What a scission leaves on the metal wasn't followed further. No other isomer of what leaves was searched.", "series": [{"series": "Selective deposition: a molecule's loss from a layer of EtOH [ethanol] on each surface, by heat", "what_changes": "the surface"}, {"series": "Selective deposition: a molecule's loss from a layer of each inhibitor on bare Ru(0001), by heat", "what_changes": "the inhibitor"}], "method": {"slab": "The slab was cut from the bulk crystal, with 4 atomic layers. The lowest 2 are held at the bulk's places. Its pattern was then repeated in a wider cell. It carries a layer of C₂H₅O from EtOH, held by O–Ru bonds (EtOH → C₂H₅O* + ½ H₂), with 9 in the cell, or 5.7 per nm². Learned potentials proposed that packing, and it's full by our own criterion. For each sort of loss up to three molecules were tried, from the half that the potential finds better held (or the nearest pairs, for a disulfide), and the easiest is given. A weaker one may go sooner, and the last ones later. For this record DFT relaxed all but the 50 held atoms of the slab's 172 (Ru₁₀₀C₁₈H₄₅O₉), in a periodic cell of 13.49 by 13.49 Å at 120° (1.57 nm²) that is 27.5 Å high.", "dft": "Plane-wave PAW DFT, with a cutoff of 540 eV (around which the plane waves fade out), a 2×2 mesh of k-points shifted from Γ by 0.5 and 0.5 of a step, Gaussian smearing of 0.2 eV and a dipole correction. Each gas is one molecule in a box, at the same cutoff. Structures were converged on r²SCAN+rVV10's own forces, to 0.03 eV/Å unless a doubt says otherwise, by our optimiser, in which a learned potential only chooses the next point. Each energy is then a single point with a search for lower electronic states, magnetic ones included. The values in optB88-vdW, rev-vdW-DF2 and RPBE are such single points on r²SCAN+rVV10's structures, and not those methods' own minima or saddles. RPBE has no dispersion term, so can put a state that dispersion binds, as it does a large adsorbed molecule, far too high.", "search_for_reactions": "The sorts of reaction were chosen by rule, from the molecule's groups and the face's sites. Each was searched with the potential PET-MAD (PET-MAD-S 1.6, learned from r²SCAN without spin), with D3(BJ) added, from many conformers at a few sites of each kind, by climbing from half-made bonds and by driving them. DFT followed the likeliest paths of the likeliest sorts, going by their tops and by how firmly their products are held. A product is its own path's unless its outcome says otherwise, and a lower one may lie at another site. A saddle has a negative curvature in DFT, and was followed down on both sides. No barrier was searched for between the layer and a path's own start. A lower path, or another reaction altogether, may exist.", "warnings": "The optimiser's points go through the program's interface for dynamics, which can warn of a trajectory's energy whenever the search jumps to an unrelated structure. A real change of electronic state at a given structure shows against its single point, and is then listed as a doubt.", "states": "All of these are r²SCAN+rVV10's, unless a key names another method. An atom's number is its place in the cell, and a bonded neighbour is any atom within about 1.3 times the sum of the covalent radii, which at a saddle can be a mere contact. Energies count from the surface before the step, with any arriving gas far away. An imaginary wavenumber is from DFT's curvature along a direction that the optimiser's model gave, so its size is a lower limit. Where a molecule has no bound empty level, its LUMO is a state of its box. The dipole is the whole cell's, and is positive where its positive end is on top. Lists of vibrations hold the other atoms still, and so can give a smaller imaginary one. Positions are those of the molecule and the atoms that hold it, with the vacuum along +z."}, "known_errors": ["This method's transition states missed our check against measurements: r²SCAN+rVV10 put 18 of 19, mostly of small molecules on silicon and metals, lower against the gas than experiments do, and was off by 0.38 eV on average (76% of their mean size, or 3.7 decades in a rate at 250 °C), and rev-vdW-DF2 by 0.30 eV (59%). A second check judged r²SCAN+rVV10's mean errors by pass marks that we fixed beforehand. Its measurements are mostly of small molecules, and its desorptions mostly of weakly bound ones, near 200 K. The 55 free-energy barriers to desorption from metals were 22% off, mostly too high, which passes, but is no better than guessing one value for all (rev-vdW-DF2 was 30% off, mostly too low, and misses). Without Au and Ag r²SCAN+rVV10's error is 32%, which would miss. The 31 on bare oxides and graphite were 18% off, which passes (rev-vdW-DF2 was 29% off, and misses). The 20 prefactors of desorption were 1.5 decades off, mostly too high, which only just passes, but is no better than guessing one value for all. The 16 free-energy barriers to a first reaction on metals were 26% off, mostly too low, which misses (rev-vdW-DF2 was 26% off, mostly too low, and misses). The 14 free-energy barriers to a layer's decomposition on metals were 51% off, mostly too high, which misses, and is no better than guessing one value for all (rev-vdW-DF2 was 50% off, and misses). The worst was four times too high, in a perfect layer that left its fragments no free site, and 3 more layers gave no value. The 10 chances that a precursor reacts at a collision were 4.2 decades off, too high in 8, which misses, and is no better than guessing one value for all (rev-vdW-DF2 was 4.0 decades off, too high in 8, and misses). About half of those references are our estimates from the dose that saturates a face, whereas the calculation is for its best site. The 12 chances that H₂ or CH₄ reacts at a collision with a metal were 1.6 decades off, too high in 12, which passes (rev-vdW-DF2 was 1.0 decades off, too high in 10, and passes). The 43 full layers' densities were 27% off, which misses. On metals the outcome was right for 42 of 43 molecules that react on heating, and 18 of 27 that leave whole, which misses. Another 5 of its slowest cases hadn't ended. No rate was checked for a precursor of Mo, Ru or Hf, on a native oxide, or for any precursor on a layer.", "Outside the rates, energies are electronic ones, extrapolated to no smearing, with no zero-point, thermal or entropy terms and no spin–orbit coupling. They hold for this slab and coverage, and the slab's size wasn't varied for this case.", "The layer is one small, perfect patch, and its neighbours' rearranging adds noise to every energy. A molecule beside a gap, a step or an earlier loss may go much sooner. One that has made further bonds to the face or to its neighbours, which this layer leaves out, may go much later.", "These are calculated steps on ideal slabs, and no forecast of whether or where a film grows, even where the methods agree. A rule that we built on such steps called 22 of 50 published cases of selective deposition rightly (44%), where always saying “no selectivity” gets 25."], "doubts": ["Some of these results are doubtful; see the notes after them."], "reactions": [{"sort": "loss of a β hydrogen", "equation": "C₂H₅O* → C₂H₄O + H*", "reacting_bonds": {"where_the_path's_search_began": "with that hydrogen brought to a Ru atom bonded to one O and nine Ru, for the third molecule that was tried", "bonds_to_break": ["C118–H123"], "pairs_that_the_search_drew_together": ["H123–Ru89"], "bonds_free_to_break_or_stay": ["O119–Ru89", "O119–Ru90", "O119–Ru94"]}, "outcome": "One saddle was found on the path.", "values": [{"quantity": "energy of the highest saddle, from the surface before it", "eV": {"r²SCAN+rVV10": 0.62, "optB88-vdW": 0.67, "rev-vdW-DF2": 0.59, "RPBE": 0.68}, "agreement": "The slab's 3 methods with dispersion agree on the sign, and span 0.08 eV, or 13% of r²SCAN+rVV10's value. RPBE, without dispersion, has the same sign as r²SCAN+rVV10."}, {"quantity": "reaction energy with all the products on the surface, from the surface before it", "eV": {"r²SCAN+rVV10": -0.02, "optB88-vdW": 0.07, "rev-vdW-DF2": -0.02, "RPBE": 0.16}, "agreement": "The slab's 3 methods with dispersion lie on both sides of zero, and span 0.09 eV."}, {"quantity": "reaction energy with the by-product in the gas, from the surface before it", "eV": {"r²SCAN+rVV10": 1.34, "optB88-vdW": 1.29, "rev-vdW-DF2": 1.13, "RPBE": 0.04}, "agreement": "The slab's 3 methods with dispersion agree on the sign, and span 0.21 eV, or 16% of r²SCAN+rVV10's value. RPBE, without dispersion, has the same sign as r²SCAN+rVV10."}, {"quantity": "desorption energy of the by-product, which includes the surface's relaxation afterwards, with no barrier searched for", "eV": {"r²SCAN+rVV10": 1.37, "optB88-vdW": 1.22, "rev-vdW-DF2": 1.16, "RPBE": -0.11}, "agreement": "The slab's 3 methods with dispersion agree on the sign, and span 0.21 eV, or 15% of r²SCAN+rVV10's value. RPBE, without dispersion, has the opposite sign to r²SCAN+rVV10."}], "states": [{"state": "the path's start", "is": "a minimum", "energy_eV": 0.08, "lengths_Å": {"C118–H123": 1.12, "H123–Ru89": 2.19, "O119–Ru89": 3.03, "O119–Ru90": 2.13, "O119–Ru94": 2.19}}, {"state": "the saddle", "is": "a saddle", "energy_eV": 0.62, "lengths_Å": {"C118–H123": 1.56, "H123–Ru89": 1.63, "O119–Ru89": 2.78, "O119–Ru90": 2.11, "O119–Ru94": 2.24}, "imaginary_wavenumber_per_cm": 805, "bonded_neighbours_Å": {"Ru89": "H123 1.63, C118 2.31, 9 Ru at 2.63 to 2.73", "Ru90": "O119 2.11, 9 Ru at 2.57 to 2.75", "Ru94": "O119 2.24, 9 Ru at 2.59 to 2.75", "C118": "H124 1.09, O119 1.39, C117 1.51, Ru89 2.31", "O119": "C118 1.39, Ru90 2.11, Ru94 2.24", "H123": "Ru89 1.63"}, "bader_charges_e": {"Ru89": 0.07, "Ru90": 0.18, "Ru94": 0.14, "C118": 0.46, "O119": -1.07, "H123": -0.06}, "work_function_eV": 3.35, "dipole_e_Å": 1.53}, {"state": "the path's end", "is": "a minimum", "energy_eV": -0.02, "lengths_Å": {"C118–H123": 2.62, "H123–Ru89": 1.77, "O119–Ru89": 2.81, "O119–Ru90": 2.1, "O119–Ru94": 2.21}, "bonded_neighbours_Å": {"Ru89": "H123 1.77, C118 2.15, 9 Ru at 2.65 to 2.75", "Ru90": "O119 2.10, 9 Ru at 2.56 to 2.75", "Ru94": "O119 2.21, 9 Ru at 2.59 to 2.75", "C118": "H124 1.10, O119 1.41, C117 1.51, Ru89 2.15", "O119": "C118 1.41, Ru90 2.10, Ru94 2.21", "H123": "Ru89 1.77, Ru88 1.93, Ru84 1.94"}, "bader_charges_e": {"Ru89": 0.18, "Ru90": 0.2, "Ru94": 0.15, "C118": 0.38, "O119": -1.05, "H123": -0.27}, "work_function_eV": 3.43, "dipole_e_Å": 1.47, "other_bonds_since_the_reactants": "Ru84–H123, Ru88–H123 and Ru89–C118 formed"}, {"state": "the surface after the step", "is": "a minimum", "lengths_Å": {"H123–Ru89": 1.84}, "bonded_neighbours_Å": {"Ru89": "H123 1.84, 9 Ru at 2.58 to 2.76", "Ru90": "9 Ru at 2.56 to 2.74", "Ru94": "9 Ru at 2.56 to 2.72", "H123": "Ru89 1.84, Ru84 1.91, Ru88 1.92"}, "bader_charges_e": {"Ru89": 0.03, "Ru90": -0.06, "Ru94": -0.06, "H123": -0.29}, "work_function_eV": 3.41, "dipole_e_Å": 1.49, "other_bonds_since_the_reactants": "Ru84–H123 and Ru88–H123 formed"}, {"state": "the leaving gas", "is": "a molecule of C₂H₄O", "bonded_neighbours_Å": {"C118": "H124 1.11, O119 1.20, C117 1.50", "O119": "C118 1.20"}, "bader_charges_e": {"C118": 1.09, "O119": -1.17}, "homo_lumo_gap_eV": {"r²SCAN+rVV10": 4.53}}], "vibrations_at_its_top": {"method": "r²SCAN+rVV10, harmonic, with imaginary wavenumbers written as negative", "moving_atoms": "C2H5ORu", "zero_point_energy_less_the_reactants_eV": -0.18, "wavenumbers_per_cm": [3118, 3079, 3015, 3002, 2018, 1472, 1459, 1371, 1332, 1166, 1073, 1050, 957, 861, 545, 536, 358, 314, 280, 204, 194, 179, 168, 146, 126, 105, -811]}, "positions_Å": {"the saddle": "Ru89 1.38 5.44 12.40; Ru90 -1.32 5.50 12.32; Ru94 -0.01 7.73 12.33; C117 1.11 6.52 15.69; C118 0.52 5.77 14.52; O119 -0.61 6.45 14.06; H120 1.34 7.54 15.39; H121 2.02 6.04 16.06; H122 0.37 6.55 16.50; H123 1.95 5.63 13.92; H124 0.28 4.73 14.78", "the surface after the step": "Ru84 2.74 3.10 12.33; Ru88 4.05 5.49 12.32; Ru89 1.32 5.47 12.33; Ru90 -1.33 5.48 12.30; Ru94 0.02 7.75 12.30; H123 2.64 4.70 13.35"}}, {"sort": "O–C scission", "equation": "C₂H₅O* → C₂H₅* + O*", "reacting_bonds": {"where_the_path's_search_began": "with the C brought to a Ru atom bonded to one O and nine Ru, for the third molecule that was tried", "bonds_to_break": ["O119–C118"], "pairs_that_the_search_drew_together": ["C118–Ru90"]}, "outcome": "One saddle was found on the path. DFT relaxed another start to a lower form of the product than the path's end, and that gives the reaction energy. This path wasn't joined to it.", "reference": "Its energies count from another form of the surface, 0.04 eV below the prepared one in r²SCAN+rVV10.", "values": [{"quantity": "energy of the highest saddle, from the surface before it", "eV": {"r²SCAN+rVV10": 1.47, "optB88-vdW": 1.42, "rev-vdW-DF2": 1.4, "RPBE": 1.64}, "agreement": "The slab's 3 methods with dispersion agree on the sign, and span 0.07 eV, or 5% of r²SCAN+rVV10's value. RPBE, without dispersion, has the same sign as r²SCAN+rVV10."}, {"quantity": "reaction energy with all the products on the surface, from the surface before it", "eV": {"r²SCAN+rVV10": -0.01, "optB88-vdW": 0.05, "rev-vdW-DF2": 0.05, "RPBE": 0.26}, "agreement": "The slab's 3 methods with dispersion lie on both sides of zero, and span 0.06 eV."}], "states": [{"state": "the saddle", "is": "a saddle", "energy_eV": 1.47, "lengths_Å": {"O119–C118": 1.95, "C118–Ru90": 2.63}, "imaginary_wavenumber_per_cm": 526, "bonded_neighbours_Å": {"Ru90": "O119 2.04, 9 Ru at 2.61 to 2.80", "C118": "H124 1.08, H123 1.09, C117 1.48", "O119": "Ru94 2.01, Ru89 2.02, Ru90 2.04"}, "bader_charges_e": {"Ru90": 0.2, "C118": 0.03, "O119": -0.9}, "work_function_eV": 3.26, "dipole_e_Å": 1.62}, {"state": "the products together on the surface", "bonded_neighbours_Å": {"Ru90": "O119 1.95, 9 Ru at 2.56 to 2.85", "C118": "H123 1.09, H124 1.12, C117 1.52, Ru94 2.16", "O119": "Ru90 1.95, Ru89 1.98, Ru94 2.02"}, "bader_charges_e": {"Ru90": 0.25, "C118": -0.21, "O119": -0.93}, "work_function_eV": 3.4, "dipole_e_Å": 1.5}]}], "other_sorts_that_were_searched": [{"sort": "loss of an alkene", "equation": "C₂H₅O* → C₂H₄ + O* + H*", "outcome": "The potential ranked it behind those above, so DFT didn't follow it."}], "rates": {"about": "Rates are by transition-state theory, from each named method's energies on r²SCAN+rVV10's structures, with a value for each temperature. The spread is the range of the methods' logarithms. rev-vdW-DF2 and optB88-vdW are close kin, so their agreement shows little. Gases are ideal, with their translation, rigid rotation, symmetry number and spin. Calculated vibrations are r²SCAN+rVV10's harmonic ones, of the whole molecule and of the surface's light atoms that it engages. A small imaginary one counts as real, and any under 50 cm⁻¹ is raised to that. Estimated vibrations come from a rule of ours, which turns a gas's rigid motions into soft vibrations and is fitted to calculated ones, so their prefactors are only typical ones. On 919 calculated states, most of them outside that fit, it misses the free energy's thermal part by 12% on average (about 13-fold in a rate at 280 °C), and by far more with bulky ligands, so it's shifted to match a like calculated state where there is one. Every site is taken to cover 0.2 nm², to match the calculated one, to ignore its neighbours and to trap each molecule that strikes it while it's empty. Desorption follows from that by detailed balance. “At once” marks a constant over kT/h, about 10¹³ s⁻¹, where this theory fails and no spread is given. A reaction's rate is how fast an unreacted site is converted for good, if that were its only reaction. A product can fall back until its by-product leaves, or until a further step uses it up, which is assumed to take a second. Only the time that a site spends unreacted is counted, so a rate can exceed that step's. A layer's group that leaves as a molecule counts as lost only once it's in the gas. Tunnelling, other conformers and a weakly bound molecule's free gliding are left out, so the spread isn't the whole error. These are single steps on an ideal face, and not rates of growth.", "celsius": [150, 250, 350, 450], "reactions": [{"equation": "C₂H₅O* → C₂H₄O + H*", "vibrations": "calculated", "over_its_transition_state": {"log10_prefactor_per_second_at_250_C": 13.0, "arrhenius_activation_energy_eV_at_250_C": {"r²SCAN+rVV10": 0.49, "rev-vdW-DF2": 0.45, "optB88-vdW": 0.53}, "log10_rate_constant_per_second": {"r²SCAN+rVV10": [7.3, 8.3, 9.1, 9.7], "rev-vdW-DF2": [7.7, 8.7, 9.4, 9.9], "optB88-vdW": [6.7, 7.9, 8.7, 9.3], "spread": [1.0, 0.8]}}, "log10_reverse_rate_constant_per_second": {"r²SCAN+rVV10": [5.7, 7.2, 8.3, 9.0], "rev-vdW-DF2": [6.2, 7.6, 8.6, 9.3], "optB88-vdW": [6.3, 7.7, 8.7, 9.4], "spread": [0.5]}, "desorption_of_its_by_product": {"log10_prefactor_per_second_at_250_C": 18.4, "arrhenius_activation_energy_eV_at_250_C": {"r²SCAN+rVV10": 1.27, "rev-vdW-DF2": 1.06, "optB88-vdW": 1.12}, "log10_rate_constant_per_second": {"r²SCAN+rVV10": [3.2, 6.1, 8.1, 9.4], "rev-vdW-DF2": [5.7, 8.1, 9.8, 10.9], "optB88-vdW": [5.0, 7.6, 9.3, 10.5], "spread": [2.5, 2.0, 1.7, 1.5]}}, "log10_rate_per_site_per_second_if_it_were_the_only_reaction": {"r²SCAN+rVV10": [3.2, 6.1, 8.0, 9.2], "rev-vdW-DF2": [5.7, 8.0, 9.2, 9.9], "optB88-vdW": [4.8, 7.2, 8.6, 9.3], "spread": [2.5, 1.9, 1.2]}}, {"equation": "C₂H₅O* → C₂H₅* + O*", "note": "By r²SCAN+rVV10 at 350 °C its product mostly falls back, so its rate rests on the assumed further step, and would be higher if that is quicker, as when its parts move apart on the metal or one of them desorbs.", "vibrations": "estimated", "over_its_transition_state": {"log10_prefactor_per_second_at_250_C": 13.0, "log10_rate_constant_per_second": {"r²SCAN+rVV10": [1.8, 3.4], "rev-vdW-DF2": [-2.7, 0.3, 2.4, 3.9], "optB88-vdW": [-2.9, 0.1, 2.2, 3.7]}}, "log10_rate_per_site_per_second_if_it_were_the_only_reaction": {"rev-vdW-DF2": [-2.7, 0.0, 0.2, 0.1], "optB88-vdW": [-2.9, -0.1, 0.2, 0.1]}}]}, "notes_on_the_results": {"doubts": ["The layer is crowded, in that its weakest molecule gains 0.6 eV less than a lone one in r²SCAN+rVV10. Any one molecule's loss can relieve that, so a fast loss may only thin the layer.", "In C₂H₅O* → C₂H₅* + O* nothing was followed to the gas. Its products were reached by no joined path, and may still lie far above their lowest places. So the molecule may decompose nearly as fast as it crosses that top."]}, "run_times": ["r²SCAN+rVV10 relaxation, with the learned potential PET-MAD choosing the steps, 4 runs (165 to 172 atoms): 232 to 783 s each on 16 vCPUs (AMD EPYC, Intel Xeon).", "r²SCAN+rVV10 single point, with a search for lower electronic states, 10 runs (165 to 172 atoms): 1,460 to 3,410 s each on 16 vCPUs (AMD EPYC, Intel Xeon).", "search for the step's paths with the learned potential PET-MAD and D3(BJ), 3 runs (172 atoms): 2,523 to 9,578 s each on 32 vCPUs (AMD EPYC, Intel Xeon).", "r²SCAN+rVV10 search for saddles and their ends in the DFT code, with the learned potential PET-MAD choosing the steps, 2 runs (172 atoms): 4,430 to 10,918 s each on 16 vCPUs (AMD EPYC).", "r²SCAN+rVV10 relaxation of a molecule in the DFT code, with the learned potential PET-MAD choosing the steps (7 atoms): 58 s on 8 vCPUs (Intel Xeon).", "r²SCAN+rVV10 single point of a molecule in the DFT code, with a search for lower electronic states (7 atoms): 46 s on 8 vCPUs (Intel Xeon).", "rev-vdW-DF2 single point of a molecule in the DFT code, with a search for lower electronic states (7 atoms): 14 s on 8 vCPUs (AMD EPYC).", "optB88-vdW single point of a molecule in the DFT code, with a search for lower electronic states (7 atoms): 15 s on 8 vCPUs (AMD EPYC).", "RPBE single point of a molecule in the DFT code, with a search for lower electronic states (7 atoms): 15 s on 8 vCPUs (Intel Xeon).", "rev-vdW-DF2 single point, with a search for lower electronic states, 3 runs (172 atoms): 794 to 2,343 s each on 16 vCPUs (AMD EPYC, Intel Xeon).", "optB88-vdW single point, with a search for lower electronic states, 3 runs (172 atoms): 781 to 1,052 s each on 16 vCPUs (AMD EPYC).", "RPBE single point, with a search for lower electronic states, 3 runs (172 atoms): 741 to 823 s each on 16 vCPUs (AMD EPYC, Intel Xeon).", "rev-vdW-DF2 single points on 3 structures in the DFT code, with a search for lower electronic states (172 atoms): 2,365 s on 16 vCPUs (AMD EPYC).", "optB88-vdW single points on 3 structures in the DFT code, with a search for lower electronic states (172 atoms): 2,292 s on 16 vCPUs (AMD EPYC).", "RPBE single points on 3 structures in the DFT code, with a search for lower electronic states (172 atoms): 1,790 s on 16 vCPUs (AMD EPYC).", "rev-vdW-DF2 single points on 2 structures in the DFT code, with a search for lower electronic states (172 atoms): 1,935 s on 16 vCPUs (Intel Xeon).", "optB88-vdW single points on 2 structures in the DFT code, with a search for lower electronic states (172 atoms): 1,564 s on 16 vCPUs (AMD EPYC).", "RPBE single points on 2 structures in the DFT code, with a search for lower electronic states (172 atoms): 1,936 s on 16 vCPUs (AMD EPYC).", "r²SCAN+rVV10 force constants by finite differences in the DFT code, 5 runs (165 to 172 atoms): 2,291 to 13,800 s each on 16 vCPUs (AMD EPYC, Intel Xeon).", "r²SCAN+rVV10 force constants by finite differences in the DFT code (7 atoms): 132 s on 8 vCPUs (AMD EPYC)."]}